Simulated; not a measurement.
{"formula": "Hf3SnO8", "space_group": "P2", "property": "point defect", "of": {"defect": "Hf on Sn's site"}, "method": {"name": "r²SCAN supercell at one k-point, searched from several starting structures in PBEsol, relaxed in VASP, given its energies by single points in our DFT code, corrected for its size, and set against HSE06's band edges", "program": "VASP 6.6.1 for the supercells' structures, with our DFT code for their energies, our DFT code for the band edges and the permittivity, and pydefect 0.10.1 for the correction", "known_error": "This sort of defect wasn't checked systematically, but donors' levels deeper than 0.1 eV were 0.4 eV from measured ones on average, and anion vacancies' 0.6 eV; formation energies were 0.5 eV off for Schottky and Frenkel pairs, nearly all in halides, and a like calculation of neutral oxygen vacancies was 0.8 eV off. All those tests but the oxygen vacancies' had VASP's energies for the supercells, and not our DFT code's. The cells weren't relaxed again in our DFT code, which would usually change the energies only slightly."}, "notes": ["Charges from +2 to −2 were calculated, in a supercell of 96 atoms whose images lie 11.3 Å apart. There, at one mean-value k-point, away from Γ, VASP relaxed 18 defect structures with PBEsol, and then, with r²SCAN, the best at each charge that the defect held. A relaxation stops, often at its first step in the second functional, once it is predicted to gain under 4 meV more in the first or 8 meV in the second, and that gain is counted. One that runs out of steps may have up to 50 meV left. The size correction (after Kumagai and Oba) uses a static permittivity of 17 to 21 by axis.", "Where Hf has a partly filled d or f shell, its levels are less sure, since r²SCAN misplaces such a shell.", "The remaining notes are on the crystal's structure and ground state.", "The gap in r²SCAN is typically 20 to 30% too narrow, by our tests."], "caution": "Some of these results are doubtful; see the notes after them.", "structure": {"cell": {"a": 4.882, "b": 5.728, "c": 5.217, "beta": 90.51}, "sites": [["Hf", "1a", 0, 0, 0], ["Hf", "1b", 0, 0.6424, 0.5], ["Hf", "1c", 0.5, 0.4998, 0], ["Sn", "1d", 0.5, 0.1474, 0.5], ["O", "2e", 0.2208, 0.7115, 0.83], ["O", "2e", 0.231, 0.9239, 0.329], ["O", "2e", 0.2729, 0.4225, 0.3251], ["O", "2e", 0.2752, 0.2105, 0.8249]], "relaxed_in": "r²SCAN", "starting_structure": "a calculated one from the Materials Project"}, "values": {"host_band_gap_eV": 5.51, "stable_charges": [0], "further_charges_may_be_stable": true, "transition_levels": [], "formation_energy_with_fermi_level_at_valence_band_top_eV": {"0": -0.07}, "formation_energy_with_fermi_level_in_mid_gap_eV": -0.07, "growth_for_these_energies": {"favours_the_defect": "most", "chemical_potentials_from_elements_at_0_K_eV": {"Hf": -5.8, "Sn": 0.0}, "in_equilibrium_with": ["the phases into which the crystal would decompose, in its place", "solid HfO₂ from the Materials Project", "solid SnO₂ from the Materials Project"]}}, "ground_state": {"method": "r²SCAN", "program": "our DFT code", "energy_above_hull_meV_per_atom": 34, "magnetic_order": "none"}, "notes_on_the_results": {"notes": ["Aligned by the mean electrostatic potential, HSE06's valence-band top lies 0.75 eV below r²SCAN's, and its conduction-band bottom 0.34 eV above r²SCAN's, whose gap is 4.41 eV with the supercell's settings. These values leave out spin–orbit coupling, which hardly changes the ground state's gap. Unless it is said below, a deep level stays put while those edges move, so its depth changes by that edge's shift.", "The formation energies and levels are from single points in our DFT code with r²SCAN, at the same k-point, on the structures that VASP relaxed: the perfect cell's and the defect's at charges of +2, 0, −1 and −2, and also as the trapped hole distorts it. The elements' energies are our DFT code's too, as the chemical potentials are. The structures, the spins, the orbitals that decide which states count and the relaxation that follows a capture are VASP's. So are r²SCAN's own gap and band edges above, and the energy by which the perfect crystal traps a carrier, which therefore compares only roughly with the energies here.", "The charges' crossing (+2/0) lies 0.34 eV above the valence-band top.", "At a charge of 0, it has 6 O at 2.03 to 2.15 Å, where Sn had 6 O at 2.03 to 2.13 Å. At a charge of +2, it has 6 O at 1.94 to 2.33 Å, where Sn had 6 O at 2.03 to 2.13 Å, and lies 0.3 Å off the site, and one O atom has moved 1.2 Å off its site, and two O have formed a bond of 1.49 Å. At a charge of −2, it has 6 O at 2.02 to 2.16 Å, where Sn had 6 O at 2.03 to 2.13 Å. At a charge of +1 the defect has the localised hole. 66% of its orbital is on one O, with 15% on another O nearby. The first O's 3 bonds to Hf, of 2.03 to 2.16 Å, lengthen by between 0.08 and 0.15 Å.", "These energies put the crystal 34 meV per atom above its competing phases of other formulas, so it is taken as level with them, which narrows the chemical potentials' range or fixes them.", "The following capture's numbers are only for information, and aren't settled, since the energy of one of its two charges isn't. At a charge of −2 the defect can capture a hole from the valence-band top, which frees 4.61 eV. The atoms then move, by 2.6 amu^½ Å in mass-weighted distance, and give 1.05 eV to phonons, so the emission peaks at 3.56 eV. Of that relaxation, 0.13 eV is the correction for the cell's size, mostly for the ions' polarisation beyond it. The motion and its forces are only those within the cell. By the forces that set off that motion, the phonons' mean energy is 62 meV, and so the Huang–Rhys factor is 17. That makes the band 0.60 eV wide at half its height in the cold, and 0.66 eV at 300 K. The two states' parabolas cross 3.0 eV up, which is the classical barrier to capture without light. Any error in HSE06's gap passes into these energies. This capture is at the level (−1/−2), 4.61 eV above the valence-band top and 0.89 eV below the conduction-band bottom. That isn't among the levels above, since the state at a charge of −1 misses being stable by 0.35 eV where it comes nearest. In that state, with one unpaired electron and 40% of the atoms' spin on one Sn, it has 6 O at 2.03 to 2.16 Å, where Sn had 6 O at 2.03 to 2.13 Å.", "At a charge of −2, but for the move of the conduction-band bottom to HSE06's, electrons are bound hardly more deeply than in the perfect crystal, if at all, and may lie on the host. So that charge isn't counted. A hole traps itself beside it by 0.67 eV, and in the perfect crystal by 0.74 eV, both by VASP, so the defect hardly binds it, and the energy and levels at a charge of +1 aren't counted. Whether a charge more positive than 0 is stable isn't known, since that turns on an energy that this method can't give. Whether a charge more negative than 0 is stable isn't known, since that turns on an energy that this method can't give.", "These numbers aren't settled, and are only for information. With the Fermi level at the valence-band top, the formation energy came out at −0.76 eV at a charge of +2, −0.72 eV at +1, 5.24 eV at −1 and 9.85 eV at −2. A localised carrier's energy is from an orbital of the distorted cell without it, and moves with its band edge from r²SCAN to HSE06. Counted from the valence-band top, the runs put the level (+2/+1) at 0.04 eV, the level (+1/0) at 0.65 eV and the level (0/−2) at 4.96 eV.", "O₂ is taken as no richer than at 1000 K and 1 bar, and all else is at 0 K. When neutral it costs about nothing, so it mixes freely with the host.", "Each charge's spin was chosen at a k-point that splits degenerate levels, and in PBEsol unless another came close there, so a higher one may be the true one. An electron that might trap itself beside it wasn't sought. This Hf has no valence electron left to give once the defect's charge is 0, so at +2 the further holes are on the host's atoms. Only the nearest neighbours are listed, so longer bonds may be left out. HSE06 often makes so wide a gap too narrow, by a few tenths of an eV or, in the widest, by over 2 eV, so levels may lie further from one edge or both than is given, and one just inside the true gap may be missed. The edges' error also passes into the formation energies of charged states, and of those with a shallow or localised carrier."]}, "run_times": {"this_property": ["Our DFT code, r²SCAN single point, 7 runs: from 16 s (12 atoms, 72 k-points) to 3.1 min (96 atoms, 1 k-point, spin-polarised, charged cell) on 4 vCPUs (Intel Xeon), summing to 9.1 min.", "Our DFT code, HSE06 single point with band energies (12 atoms, 36 k-points, bands at 2 k-points): 48 s on 16 vCPUs (AMD EPYC).", "Our DFT code, r²SCAN single point with band energies, 2 runs (12 atoms, 128 k-points): 18 s (bands at 4 k-points) and 37 s (bands at 18 k-points) on 4 vCPUs (Intel Xeon).", "Our DFT code, r²SCAN DFPT Γ-point phonons, permittivity and Born charges with their ground state (12 atoms, 72 k-points, further k-points of its own for the field's response): 28 s on 16 vCPUs (AMD EPYC).", "pydefect, finite-size charge corrections, 25 runs: 2 to 4 s each on 4 vCPUs, summing to 52 s.", "Its runs, timed or not, include those on the perfect crystal, and any on an element, but not those behind its hull of competing phases."]}}